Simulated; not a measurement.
{"formula": "Sr2CaTaO6", "space_group": "C2/m", "property": "magnetic ordering temperature, exchange couplings and magnons", "method": {"name": "r²SCAN linear response, with a classical Monte Carlo", "program": "The DFT code and UppASD 6.0.2"}, "notes": ["These values belong to the calculated collinear order, which may well not be the real one, and another order would have others.", "The spins are turned slightly, with all the electrons free to relax, and the energy is mapped on E = −Σ J e·e over pairs of unit vectors, so a positive J favours parallel spins.", "The Curie–Weiss temperature is much rougher than an ordering temperature, and can have the wrong sign where couplings compete.", "A coupling's neighbours are the number of such pairs that an atom of its first site has, on average.", "An element's sites are numbered as they come in the structure.", "The values leave out spin–orbit coupling.", "The remaining notes are on the crystal's structure and ground state.", "r²SCAN can give a metal moments that are too large, or that the real one lacks, and can choose the wrong order."], "caution": "Some of these results are doubtful; see the notes after them.", "values": {"curie_temperature_K": 98, "mean_field_temperature_K": 155, "curie_weiss_temperature_K": 152, "model_keeps_the_order": true, "magnon_bandwidth_meV": 831, "spin_wave_stiffness_meV_Å2": 676, "exchange_stiffness_pJ_per_m": 1.9, "mean_spins_with_what_they_induce_μB": {"O1": 0.23, "O2": 0.13}, "chief_couplings": [{"pair": "O2–O2", "distance_Å": 2.77, "neighbours": 1, "J_meV": -1.0}, {"pair": "O2–O2", "distance_Å": 2.84, "neighbours": 1, "J_meV": -1.6}, {"pair": "O2–O2", "distance_Å": 3.12, "neighbours": 1, "J_meV": 1.5}, {"pair": "O2–O2", "distance_Å": 3.34, "neighbours": 1, "J_meV": 1.6}, {"pair": "O2–O2", "distance_Å": 3.97, "neighbours": 1, "J_meV": 3.5}, {"pair": "O2–O2", "distance_Å": 4.57, "neighbours": 1, "J_meV": 1.0}, {"pair": "O1–O2", "distance_Å": 2.79, "neighbours": 2, "J_meV": 9.9}, {"pair": "O1–O2", "distance_Å": 2.83, "neighbours": 2, "J_meV": 9.3}, {"pair": "O1–O2", "distance_Å": 3.2, "neighbours": 2, "J_meV": 0.6}, {"pair": "O1–O2", "distance_Å": 3.31, "neighbours": 2, "J_meV": 1.2}, {"pair": "O1–O1", "distance_Å": 3.98, "neighbours": 1, "J_meV": 4.3}]}, "structure": {"cell": {"a": 10.104, "b": 5.893, "c": 5.895, "beta": 124.76}, "sites": [["Sr", "4i", 0.2471, 0, 0.7289], ["Ca", "2a", 0, 0, 0], ["Ta", "2d", 0, 0.5, 0.5], ["O", "4i", 0.272, 0, 0.1742], ["O", "8j", 0.0552, 0.2646, 0.326]], "relaxed_in": "r²SCAN", "starting_structure": "a calculated one from the Alexandria database"}, "ground_state": {"method": "r²SCAN", "program": "dft", "energy_above_hull_meV_per_atom": 102, "magnetic_order": "ferromagnetic"}, "notes_on_the_results": {"notes": ["No d or f shell in it has a moment of over 0.25 μB, so the model takes the atoms with the largest moments for its spins. Such moments needn't act as rigid spins, so its temperatures may be far off.", "An oxide or a halide without a gap is often a false metal, whose couplings can be far from the real crystal's.", "In this calculation it is a metal.", "All of one atom's couplings add up to: O1 +51.6, O2 +31.7 meV. The model fades them out between 12 and 24 Å, and each sum is of the faded ones, though the chief couplings are given whole.", "In the model this order is stable against every small turn, so no spiral, canting or other order lies lower.", "Moments this small change their size as they turn, which the model leaves out, so the temperatures may be wrong by a factor of two or more.", "The magnons are from linear spin-wave theory without anisotropy. Their stiffness is the geometric mean of three principal values that run from 560 to 850 meV Å². The higher magnons would be broadened by the electrons' spin flips. The model holds these small moments at a fixed size, so its magnons may be far off.", "The response is on a k-mesh of 600 points, with a smearing of 0.1 eV.", "A metal's distant couplings converge slowly. In our test on 142 metals of up to 16 atoms, by the force theorem, a k-mesh 1.5 times as fine, with the couplings faded out by 36 Å, changed the mean-field temperature by a median 1%. It changed those stiffnesses and magnon speeds that we would give as values by a median 3%, and one in ten by over 14%, and it reversed the order's stability against small turns in 9 of the metals.", "The remaining notes are on the crystal's structure and ground state.", "The crystal's carriers and moments are those of holes in its anions' p bands. A functional without exact exchange spreads such holes too far, and so can a hybrid on the same symmetric structure. A real crystal would probably trap them, on single anions or in bonds between two, and not be a magnetic metal."]}, "run_times": {"this_property": ["r²SCAN single point (10 atoms, 5×5×5 k-mesh, spin-polarised, light settings): 19 s on 4 vCPUs (Intel Xeon).", "r²SCAN single point with exchange couplings (10 atoms, 600 k-points, spin-polarised): 9.3 min on 8 vCPUs (Intel Xeon).", "UppASD, classical Heisenberg Monte Carlo temperature scan with the model's ground state and spin waves (6 spins and 7,208 couplings per cell, supercells of some thousands of spins): 7.7 min on 2 vCPUs (AMD EPYC).", "Together these used 91 vCPU-minutes."]}}